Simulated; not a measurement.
{"formula": "Sr3Cr2HfO9", "space_group": "C2", "property": "band gap and magnetic moments under pressure", "method": {"name": "r²SCAN+U (U = 1 eV on Cr), from cells of slightly less and more volume with the shape and atoms relaxed, at 0 K", "program": "dft", "known_error": "In our tests of r²SCAN on nine mostly stiff crystals without moments, the gap's dE/d ln V was on average 1.0 eV from the measured one and its dE/dP 7 meV per GPa, though a soft crystal's error per GPa can be many times that, and those tests say nothing of a magnet's slopes."}, "notes": ["The slopes leave out spin–orbit coupling, which can change them.", "The remaining notes are on the crystal's structure and ground state.", "r²SCAN+U can choose the wrong magnetic order, or give one to a crystal that really has none.", "With a U, an order of the d orbitals can distort a crystal far more than it really does."], "caution": "Some of these results are doubtful; see the notes after them.", "values": {"gap_slope_with_pressure_meV_per_GPa": -0.5, "gap_slope_with_log_volume_eV": 0.08, "least_direct_gap_slope_with_log_volume_eV": 0.03, "log_moment_slope_with_log_volume": 0.5, "hydrostatic_bulk_modulus_GPa": 178}, "structure": {"cell": {"a": 9.531, "b": 5.564, "c": 6.796, "beta": 90.85}, "sites": [["Sr", "2a", 0, 0, 0], ["Sr", "4c", 0.1678, 0.4987, 0.676], ["Cr", "4c", 0.1651, 0.4965, 0.159], ["Hf", "2b", 0, 0.9991, 0.5], ["O", "2a", 0, 0.5066, 0], ["O", "4c", 0.0831, 0.2533, 0.3213], ["O", "4c", 0.0843, 0.7372, 0.3237], ["O", "4c", 0.1772, 0.0004, 0.6743], ["O", "4c", 0.2483, 0.2617, 0.0014]], "relaxed_in": "r²SCAN+U (U = 1 eV on Cr)", "starting_structure": "a calculated one from the Alexandria database"}, "ground_state": {"method": "r²SCAN+U", "program": "dft", "energy_above_hull_meV_per_atom": 33, "band_gap_eV": 0.79, "band_gap_with_spin_orbit_eV": 0.78, "magnetic_order": "antiferromagnetic"}, "notes_on_the_results": {"notes": ["With 2% less and more volume (steps of 0.02 in ln V), and the shape and atoms relaxed, in the same magnetic order, the pressure changes by +3.73 and −3.38 GPa, which is a bulk modulus of 178 GPa. Each 1% of volume changes a by 0.31%, b by 0.34% and c by 0.34%, and the angles too.", "The r²SCAN+U gap changes by −2 meV when squeezed and by +2 meV when stretched, so dE/d ln V is 0.08 eV and dE/dP is −0.5 meV per GPa.", "The least direct gap changes by −1 meV when squeezed and by +1 meV when stretched, so its dE/d ln V is 0.03 eV and its dE/dP is −0.2 meV per GPa.", "The integral of the spin density's size, which is 0.30 μB per atom, changes by −0.98% when squeezed and by +1.00% when stretched, so d ln m/d ln V is 0.50.", "A slope of under 1 eV in the volume is within the method's error, so even its sign is unsure.", "The remaining notes are on the crystal's structure and ground state.", "The crystal's relaxation began in space group P-3m1 with 15 atoms in the primitive cell, and didn't keep that symmetry.", "In our tests on oxides of tetravalent or pentavalent Cr, so narrow a gap in r²SCAN with a U was typically a quarter of HSE06's. So it may be several times too narrow, though the only one that we could set against measurement was too wide."]}, "run_times": {"this_property": ["r²SCAN+U relaxation in a fixed cell, 9 runs (30 atoms, 120 k-points, spin-polarised): from 2.4 min (1 step) to 6.9 min (7 steps) on 16 vCPUs (AMD EPYC), summing to 48 min.", "r²SCAN+U single point with band energies, 3 runs (30 atoms, 120 k-points, spin-polarised): from 1.7 min (bands at 37 k-points) to 2.3 min (bands at 74 k-points) on 16 vCPUs (AMD EPYC), summing to 5.8 min.", "Together these used 14 vCPU-hours."]}}